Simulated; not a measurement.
{"formula": "CrCoNiRh", "space_group": "Pmmm", "property": "magnetic moments under pressure", "method": {"name": "r²SCAN, from cells of slightly less and more volume with the shape and atoms relaxed, at 0 K", "program": "dft", "known_error": "In our tests of r²SCAN on three strongly magnetic metals, the net moment's fall with pressure was within 12% of the measured one in two of them, but three times too small in YFe₂, and in 29 crystals whose d ln m/d ln V was 1 or more, another meta-GGA found no magnetic order in half, and typically differed by a factor of two in the rest."}, "notes": ["The remaining notes are on the crystal's structure and ground state.", "r²SCAN puts the magnetic metals Cr, Fe and Co too low in energy beside many of their compounds, so one that has been made can seem unstable, most of all where that element is among its competing phases.", "r²SCAN can give a metal moments that are too large, or that the real one lacks, and can choose the wrong order."], "values": {"log_moment_slope_with_log_volume": 1.24, "hydrostatic_bulk_modulus_GPa": 182}, "structure": {"cell": {"a": 3.698, "b": 3.614, "c": 3.631}, "sites": [["Cr", "1a", 0, 0, 0], ["Co", "1d", 0.5, 0, 0.5], ["Ni", "1g", 0, 0.5, 0.5], ["Rh", "1f", 0.5, 0.5, 0]], "relaxed_in": "r²SCAN", "starting_structure": "a calculated one from the Alexandria database"}, "ground_state": {"method": "r²SCAN", "program": "dft", "energy_above_hull_meV_per_atom": 65, "magnetic_order": "ferrimagnetic"}, "notes_on_the_results": {"notes": ["With 2% less and more volume (steps of 0.02 in ln V), and the shape and atoms relaxed, in the same magnetic order, the pressure changes by +3.80 and −3.48 GPa, which is a bulk modulus of 182 GPa. Each 1% of volume changes a by 0.43%, b by 0.30% and c by 0.27%.", "The integral of the spin density's size, which is 1.51 μB per atom, changes by −2.54% when squeezed and by +2.44% when stretched, so d ln m/d ln V is 1.24. The net moment changes by −0.008 and +0.008 μB per formula unit."]}, "run_times": {"this_property": ["r²SCAN relaxation in a fixed cell, 6 runs (4 atoms, 4,312 k-points, spin-polarised, 1 step): 12 to 38 s each on 16 vCPUs, summing to 2.5 min."]}}